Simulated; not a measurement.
{"formula": "RbTlUO4", "space_group": "I4mm", "property": "relaxed structure and formation energy", "method": {"name": "r²SCAN", "program": "dft", "known_error": "On compounds of Pa to Cm in our tests, with or without rVV10, it missed over 50 measured formation enthalpies by 0.07 to 0.08 eV per atom and 147 volumes by 2.2% on average. Its competing phases and elements may have used any of our builds. Put on one zero, their energies agreed within 0.13 meV per atom in nine of ten, but about one magnetic run in fifty ended in another state."}, "notes": ["A learned potential took the relaxation's first steps, and DFT finished it. No distortion of lower symmetry was looked for, except any that an order of spins or orbitals brings, so the crystal may be unstable against one.", "The values with spin–orbit coupling rest on a further run, with no atom moved. All the others leave it out. With Pa to Cm we haven't tested the coupling's effect on the formation energy against measurement, and it can differ much between functionals and between programs.", "The hull is built from a list of measured and predicted phases of these elements, in the same method. Most of those were relaxed by a learned potential and then loosely by DFT, which in a few left the potential's cell as it was.", "In our tests the cohesive energies of Th to Cm missed by up to 1 eV per atom.", "Without spin–orbit coupling, which lowers free atoms of Tl, Pb, Bi and Po, the cohesive energy is too high.", "A label such as O1 counts that element's sites, in the structure's order.", "The formation energy is relative to bcc Rb, hcp Tl, α-U and O₂ molecules.", "Our list of phases has no other structure of this formula, so none was compared.", "Uranium has no stable isotope, so this crystal is radioactive.", "Where empty 5f levels set the gap, that in r²SCAN can be far narrower than a hybrid functional's, and we haven't tested it against measurement.", "With spin–orbit coupling a gap in r²SCAN is usually too narrow, so it needn't be nearer the real one than the gap without."], "values": {"formation_energy_eV_per_atom": -2.557, "energy_above_hull_meV_per_atom": 7, "cohesive_energy_eV_per_atom": 5.37, "band_gap_eV": 2.11, "gap_is_direct": false, "least_direct_gap_eV": 2.2, "density_g_per_cm3": 7.32, "volume_Å3_per_atom": 19.19, "magnetic_order": "none", "formation_energy_with_spin_orbit_eV_per_atom": -2.561, "band_gap_with_spin_orbit_eV": 1.6, "least_direct_gap_with_spin_orbit_eV": 1.88, "dimensions_of_bonding": 3, "is_polar": true, "nearest_neighbours_Å": {"U–O": 1.91, "Rb–O": 2.85, "Tl–O": 2.94}, "neighbours": {"Rb": "9 O (1 at 2.85, 4 at 3.11 and 4 at 3.15 Å)", "Tl": "9 O (4 at 2.94, 4 at 3.09 and 1 at 3.14 Å)", "U": "6 O (1 at 1.91, 1 at 1.92 and 4 at 2.19 Å, the nearest two 180° apart) [UO₆ octahedron, uneven bonds]", "O1": "1 U at 1.91 Å, 4 Rb at 3.11 Å and 1 Tl at 3.14 Å", "O2": "1 U at 1.92 Å, 1 Rb at 2.85 Å and 4 Tl at 3.09 Å", "O3": "2 U at 2.19 Å (179° apart), 2 Tl at 2.94 Å and 2 Rb at 3.15 Å"}, "shortest_distances_of_other_pairs_Å": {"Tl–U": 3.67, "Rb–U": 3.83}, "lowest_mixture_of_other_formulas": [{"formula": "Rb2U2O7", "space_group": "Imma", "share_of_atoms": 0.393, "formation_energy_eV_per_atom": -3.064, "structure_is_by_analogy": true}, {"formula": "Tl4UO5", "space_group": "I4/m", "share_of_atoms": 0.357, "formation_energy_eV_per_atom": -1.818, "structure_is_by_analogy": true}, {"formula": "Rb2UO4", "space_group": "I4/mmm", "share_of_atoms": 0.25, "formation_energy_eV_per_atom": -2.842, "structure_is_from": "the Materials Project"}], "energy_above_that_mixture_meV_per_atom": 7}, "structure": {"cell": {"a": 4.371, "c": 14.061}, "sites": [["Rb", "2a", 0, 0, 0], ["Tl", "2a", 0, 0, 0.3015], ["U", "2a", 0, 0, 0.6605], ["O", "2a", 0, 0, 0.5249], ["O", "2a", 0, 0, 0.7971], ["O", "4b", 0, 0.5, 0.1615]], "relaxed_in": "r²SCAN", "before_relaxation": {"source": "a calculated one from the Alexandria database", "space_group": "I4mm", "cell": {"a": 4.391, "c": 14.361}, "sites": [["Rb", "2a", 0, 0, 0], ["Tl", "2a", 0, 0, 0.3029], ["U", "2a", 0, 0, 0.6615], ["O", "2a", 0, 0, 0.5269], ["O", "2a", 0, 0, 0.7972], ["O", "4b", 0, 0.5, 0.1622]]}}, "notes_on_the_results": {"notes": ["Through its 9 O, Tl shares faces with 4 Tl and 4 U, and corners with 4 Tl and 1 U. Through its 6 O, U shares faces with 4 Tl, and corners with 1 Tl and 4 U (U–O–U 179°). That count leaves out Rb.", "The Rb₂U₂O₇ in the mixture lies 12 meV per atom below a measured form, which is in space group P2_1/c (COD 1529012).", "No moments survive from a start with parallel spins.", "The band gap is indirect, from Γ to a point near k = (0.3, 0.3, 0). The least direct gap lies at Γ. Here k is in the reciprocal axes of the conventional cell."]}, "run_times": {"relaxation_and_ground_state": ["The learned potential PET-OMat, first guess at the structure, which DFT may not use (7 atoms): 11 s on 4 vCPUs (Intel Xeon).", "r²SCAN single point, 3 runs (7 atoms): from 5 s (75 k-points) to 8 s (288 k-points) on 4 vCPUs (AMD EPYC), summing to 20 s.", "r²SCAN relaxation (7 atoms, 64 k-points, 8 steps): 56 s on 4 vCPUs (Intel Xeon).", "r²SCAN single point with band energies, 2 runs (7 atoms, 64 k-points): 6 s (bands at 21 k-points) and 9 s (bands at 55 k-points) on 4 vCPUs (AMD EPYC).", "r²SCAN+SOC single point with band energies (7 atoms, 75 k-points, bands at 10 k-points): 10 s on 4 vCPUs (AMD EPYC).", "r²SCAN+SOC single point with band energies (7 atoms, 75 k-points, with a search for the band edges over many further k-points): 7 s on 16 vCPUs (AMD EPYC).", "Together these used 9.3 vCPU-minutes."]}}